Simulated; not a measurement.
{"what": "the O 1s XPS line, atom by atom", "series": ["the O 1s line in this stack, by the atom's bonds and depth, with typical atoms of the commonest and the most unlike bondings", "the O 1s line of O in each bonding at an interface, from that of the amorphous Al₂O₃ there, by the stack"], "stack": "Al₂O₃ on 4H-SiC(0001)", "model": "The clean cell has 285 atoms and is 11.1 × 11.1 Å in the plane. It repeats 12 Å of 4H-SiC and 12 Å of amorphous Al₂O₃, with no vacuum. The cell is a periodic stack of 12 Å of 4H-SiC(0001), at its own r²SCAN lattice in the plane, and 12 Å of amorphous Al₂O₃, of about 3.1 g/cm³. The channel's two faces have 13 Si–O, 7 C–Al, 6 C–O, 2 C–H and 2 Si–H bonds. The film has just enough oxygen to close every shell. The learned potentials NEP89 and PET-MAD melted the film and cooled it over about 90 ps, with restraints that kept the faces' chosen bonds, the layers and a small dipole, and kept it from crystallising. It was chosen from several such quenches for a clean gap and a weak field in the channel, in r²SCAN. r²SCAN made and undid 12 defects in it, to let it settle, and relaxed its atoms and its period. A real interface has many local structures, and this is only one model. The disorder of so small a cell leaves a built-in field of about 0.9 V/nm in the film, in HSE06, which shifts its levels with depth.", "method": "XPS binding energies by ΔSCF in VASP 6.6.1, with plane waves to 420 eV and PAW potentials, in the screened hybrid HSE06, the meta-GGA r²SCAN and the GGA PBEsol, each self-consistent. A binding energy is the total energy with one core electron taken from one atom, less the ground state's, with the atoms held. The valence electrons relax about the hole. The hole is spherical and has no spin, and the other core electrons are frozen, so there are no multiplets, spin–orbit splittings, satellites or widths. The structures were relaxed beforehand in our DFT code's HSE06. The runs have the one k-point (¼, ¼, ¼). The electron leaves the cell, and the hole's periodic images are removed by this study's own solution of Komsa and Pasquarello's model, with the layers' calculated optical permittivities. That leaves a lone hole at its nearest interface, with the thick layer on each side going on for ever, and with any layer of under 8.5 Å between them as it is. No layer has free carriers. The PAW files are Al_GW, C, H, O and Si_GW. VASP's warning from BRMIX comes once, as a charged cell's run starts from neutral atoms' densities, and is harmless there. Where mixing didn't settle, a run went on by direct minimisation, and any error from FEXCP is that first try's.", "known_errors": "Against measurements, this study's HSE06 values (r²SCAN's at metals) were off on average by 0.32 eV (28.4%) in 55 shifts of atoms at interfaces or defects (with the right sign in 50 of the 51 of 0.3 eV or more), 0.33 eV (12.1%) in 16 shifts between layers (with the right sign in 16 of the 16 of 0.3 eV or more) and 0.42 eV (42% of a typical shift of 1 eV) in 38 lines counted from another element's or from a metal's Fermi level. Our marks are 25% with nine right signs in ten for each of the first two groups, and 0.5 eV for the third. By those, the first misses. Without GeO₂'s values, whose miss led us to change Ge's PAW file, the first group was 0.29 eV (26.6%) off, and the first misses. 49 more measured values have no calculated one. A measured peak's assignment to a bonding is itself often inferred, and some were measured on another shell, as Ga's and Ge's 3d. Of the shifts in the first two groups, O's 12 were 0.50 eV (32.1%) off. As a test of the frozen core, HSE06's shifts between gas molecules were set against all-electron ΔSCF in PySCF: O 1s was, on average over 15 shifts, 0.02 eV (1%) off. In r²SCAN, a cell of twice the area moved six shifts in three clean stacks by up to 0.04 eV (4% of a shift of 1 eV), and a 4 × 4 mesh of k-points by up to 0.01. A shift between two layers includes this model's interface dipole. Its error can only be judged from the band offsets, which have the functional's own error too. In our DFT code's HSE06 its barrier for holes from 4H-SiC into amorphous Al₂O₃, at its (0001) face, is 0.25 eV (14%) under one laboratory's measurement.", "conventions": "A shift is positive where the binding energy is higher, and counts from a layer's mean line in the clean stack: O 1s from that of the amorphous Al₂O₃. A mean line is that of the layer's regular inner atoms, with their mean initial state and the mean screening of up to three of them. A shift's initial-state part is that of the core's Kohn–Sham level in the ground state, and its final-state part is the rest, which comes from how the hole is screened. Each binding energy is calculated as a difference from the same line in a gas, and put on an absolute scale by the measured O 1s at 539.9 eV in H₂O (as given in Huang, J. Chem. Theory Comput., 20, 7990, 2024). A shift uses no measured value. The valence edge of 4H-SiC is its bulk's, at the layer's middle in the clean stack, in each functional's own bands, and a crystal's includes spin–orbit coupling. Its distance from this cell's last filled level is our DFT code's, with r²SCAN's for PBEsol. A measurement from the Fermi level is higher by that level's height over the edge. An IAO charge is an atom's charge in our DFT code's intrinsic atomic orbitals, in HSE06, without the hole. Atoms keep their numbers in the clean stack. A depth counts from the plane that divides two layers, which an interface's own atoms can lie on either side of. Interface 1 is the Si face, (0001), of 4H-SiC under Al₂O₃. Interface 2 is the C face, (000-1), of 4H-SiC under Al₂O₃.", "mean_lines": [{"line": "O 1s", "layer": "amorphous Al₂O₃", "inner_atoms": 37, "of_which_a_hole_counts_in_the_mean": 3, "shift_eV": "the zero", "O 1s binding energy from the valence edge of 4H-SiC, eV": {"HSE06": 530.47, "r²SCAN": 530.97, "PBEsol": 531.19}, "standard_deviation_of_their_initial_state_shifts_in_PBEsol_eV": 0.49, "slope_of_the_layer's_initial_state_shifts_along_z_in_PBEsol_eV_per_nm": 0.51, "part of the line that is screening by the other layers, in the continuum model, eV": -0.11}], "atoms_with_a_hole": [{"atom": "O160", "place": "0.8 Å into the amorphous Al₂O₃ from interface 1", "bonds_angstrom": {"Si145": 1.668, "Al248": 1.939, "Al264": 2.153, "Al201": 2.191}, "iao_charge": -0.84, "O 1s shift, eV": {"HSE06": -0.32, "r²SCAN": -0.29, "PBEsol": -0.28}, "parts_of_PBEsol's_shift_eV": {"initial_state": 0.25, "final_state": -0.53}}, {"atom": "O154", "place": "0.8 Å into the amorphous Al₂O₃ from interface 1", "bonds_angstrom": {"Si139": 1.665, "Al221": 1.928, "Al274": 2.084}, "bond_angles_degrees": [102, 121, 131], "iao_charge": -0.85, "O 1s shift, eV": {"HSE06": -0.56, "r²SCAN": -0.54, "PBEsol": -0.53}, "parts_of_PBEsol's_shift_eV": {"initial_state": 0.03, "final_state": -0.56}}, {"atom": "O161", "place": "0.9 Å into the amorphous Al₂O₃ from interface 1", "bonds_angstrom": {"Si146": 1.649, "Al175": 1.931}, "bond_angles_degrees": [124], "iao_charge": -0.87, "O 1s shift, eV": {"HSE06": -1.52, "r²SCAN": -1.47, "PBEsol": -1.43}, "parts_of_PBEsol's_shift_eV": {"initial_state": -0.8, "final_state": -0.63}}, {"atom": "O238", "place": "2.8 Å into the amorphous Al₂O₃ from interface 1", "bonds_angstrom": {"Al273": 1.886, "Al281": 1.904, "Al221": 2.018, "Al197": 2.019}, "iao_charge": -0.85, "O 1s shift, eV": {"HSE06": -0.19, "r²SCAN": -0.18, "PBEsol": -0.15}, "parts_of_PBEsol's_shift_eV": {"initial_state": 0.19, "final_state": -0.34}}, {"atom": "O226", "place": "3.1 Å into the amorphous Al₂O₃ from interface 1", "bonds_angstrom": {"Al200": 1.741, "Al273": 1.787}, "bond_angles_degrees": [114], "iao_charge": -0.92, "O 1s shift, eV": {"HSE06": -1.4, "r²SCAN": -1.36, "PBEsol": -1.33}, "parts_of_PBEsol's_shift_eV": {"initial_state": -0.9, "final_state": -0.43}}, {"atom": "O284", "place": "5.9 Å into the amorphous Al₂O₃ from interface 1", "bonds_angstrom": {"Al228": 1.779, "Al279": 1.812, "Al177": 1.842}, "bond_angles_degrees": [104, 112, 143], "iao_charge": -0.91, "O 1s shift, eV": {"HSE06": -0.16, "r²SCAN": -0.16, "PBEsol": -0.16}, "parts_of_PBEsol's_shift_eV": {"initial_state": -0.15, "final_state": -0.01}}, {"atom": "O192", "place": "4.8 Å into the amorphous Al₂O₃ from interface 2", "bonds_angstrom": {"Al222": 1.766, "Al231": 1.797, "Al254": 1.835}, "bond_angles_degrees": [110, 114, 135], "iao_charge": -0.9, "O 1s shift, eV": {"HSE06": 0.66, "r²SCAN": 0.67, "PBEsol": 0.61}, "parts_of_PBEsol's_shift_eV": {"initial_state": 0.59, "final_state": 0.02}}, {"atom": "O262", "place": "4.1 Å into the amorphous Al₂O₃ from interface 2", "bonds_angstrom": {"Al231": 1.738, "Al224": 1.832, "Al255": 1.836}, "bond_angles_degrees": [100, 117, 132], "iao_charge": -0.9, "O 1s shift, eV": {"HSE06": -0.55, "r²SCAN": -0.54, "PBEsol": -0.52}, "parts_of_PBEsol's_shift_eV": {"initial_state": -0.5, "final_state": -0.02}}, {"atom": "O259", "place": "1.7 Å into the amorphous Al₂O₃ from interface 2", "bonds_angstrom": {"Al244": 1.777, "Al224": 1.802, "Al245": 1.813}, "bond_angles_degrees": [114, 117, 127], "iao_charge": -0.89, "O 1s shift, eV": {"HSE06": 0.23, "r²SCAN": 0.25, "PBEsol": 0.2}, "parts_of_PBEsol's_shift_eV": {"initial_state": 0.43, "final_state": -0.23}}, {"atom": "O166", "place": "0.5 Å into the amorphous Al₂O₃ from interface 2", "bonds_angstrom": {"C1": 1.417, "Al251": 1.685}, "bond_angles_degrees": [164], "iao_charge": -0.68, "O 1s shift, eV": {"HSE06": -0.66, "r²SCAN": -0.65, "PBEsol": -0.57}, "parts_of_PBEsol's_shift_eV": {"initial_state": 0.07, "final_state": -0.64}}, {"atom": "O168", "place": "0.4 Å into the amorphous Al₂O₃ from interface 2", "bonds_angstrom": {"C3": 1.459, "Al261": 1.88, "Al176": 1.902}, "bond_angles_degrees": [92, 119, 147], "iao_charge": -0.62, "O 1s shift, eV": {"HSE06": 0.13, "r²SCAN": 0.1, "PBEsol": 0.17}, "parts_of_PBEsol's_shift_eV": {"initial_state": 0.86, "final_state": -0.69}}], "agreement_of_the_functionals_on_those_shifts": {"margin": 0.1, "all methods": {"on_each_atom's_sign": {"agree": 10, "disagree": 0, "too_close_to_tell": 1}, "on_each_pair's_order": {"agree": 49, "disagree": 0, "too_close_to_tell": 6}}, "r²SCAN against HSE06": {"on_each_atom's_sign": {"agree": 10, "disagree": 0, "too_close_to_tell": 1}, "on_each_pair's_order": {"agree": 51, "disagree": 0, "too_close_to_tell": 4}, "mean_difference": 0.0155, "mean_absolute_difference_as_percent_of_the_mean_size": 3.6, "mean_absolute_difference_in_changes_between_atoms_as_percent_of_their_mean_size": 3.1}, "PBEsol against HSE06": {"on_each_atom's_sign": {"agree": 11, "disagree": 0}, "on_each_pair's_order": {"agree": 49, "disagree": 0, "too_close_to_tell": 6}, "mean_difference": 0.0318, "mean_absolute_difference_as_percent_of_the_mean_size": 8.0, "mean_absolute_difference_in_changes_between_atoms_as_percent_of_their_mean_size": 6.8}}, "PBEsol's initial-state shifts of all the O atoms, with no hole": [{"layer": "amorphous Al₂O₃", "bonded_to": "two Al", "atoms": 1, "mean_eV": -0.9}, {"layer": "amorphous Al₂O₃", "bonded_to": "three Al", "atoms": 56, "mean_eV": 0.04, "range_eV": [-1.39, 1.33]}, {"layer": "amorphous Al₂O₃", "bonded_to": "four Al", "atoms": 5, "mean_eV": 0.05, "range_eV": [-0.19, 0.19]}, {"layer": "amorphous Al₂O₃", "bonded_to": "three Al and one Si", "atoms": 1, "mean_eV": 0.25}, {"layer": "amorphous Al₂O₃", "bonded_to": "two Al and one C", "atoms": 4, "mean_eV": 1.08, "range_eV": [0.57, 1.44]}, {"layer": "amorphous Al₂O₃", "bonded_to": "two Al and one Si", "atoms": 8, "mean_eV": -0.02, "range_eV": [-0.36, 0.5]}, {"layer": "amorphous Al₂O₃", "bonded_to": "one Al and one C", "atoms": 2, "mean_eV": 0.24, "range_eV": [0.07, 0.4]}, {"layer": "amorphous Al₂O₃", "bonded_to": "one Al and one Si", "atoms": 4, "mean_eV": -1.09, "range_eV": [-1.5, -0.57]}], "median minutes for one hole on 32 CPUs, with each functional starting from the last one's orbitals": {"PBEsol": 2.8, "r²SCAN": 4.0, "HSE06": 18.2}, "run_times": ["single points of the ground state in VASP, in PBEsol, then r²SCAN, then HSE06 (285 atoms): 1,320 s on 32 vCPUs (AMD EPYC).", "single points with a core hole in VASP, in PBEsol, then r²SCAN, then HSE06, 11 runs (285 atoms): 941 to 2,390 s each on 32 vCPUs (AMD EPYC, Intel Xeon)."]}